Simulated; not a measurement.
{"formula": "LaNiBi", "space_group": "F-43m", "property": "large polarons", "method": {"name": "r²SCAN, by Fröhlich's model and Feynman's solution of it, from the band masses, the Born charges and the vibrations at Γ", "program": "dft", "known_error": "In our tests on six simple semiconductors and halides, the electrons' coupling lay within 20% of the value that follows from measurements in five (listed by Devreese, arXiv:cond-mat/0004497) and was half of it in CuCl (whose measured phonon we took from memory), and holes, edges of d or f bands and compounds of Pb, Bi or Po weren't tested."}, "notes": ["Spin–orbit coupling is left out. Where an edge is made of the levels of Bi, other than s levels, it can change that carrier's mass severalfold, and the other values change with the mass.", "Masses are in electron masses, at the polar phonons' energy from each band edge, and α is the Fröhlich coupling. The model leaves out short-range forces, which can trap a carrier whatever its α.", "Here k is in the reciprocal vectors of the cell that is given.", "The remaining notes are on the crystal's structure and ground state.", "Without spin–orbit coupling, the gap in r²SCAN of a compound of Pb, Bi or Po can be far wider than the real one, as it is in PbTe and Bi₂Te₃.", "With spin–orbit coupling a gap in r²SCAN is usually too narrow, so it needn't be nearer the real one than the gap without."], "caution": "Some of these results are doubtful; see the notes after them.", "values": {"electron_frohlich_coupling": 0.153, "electron_polaron_binding_meV": 2.5, "electron_polaron_mass_m_e": 0.55, "hole_frohlich_coupling": 0.109, "hole_polaron_binding_meV": 1.8, "hole_polaron_mass_m_e": 0.35, "mean_longitudinal_polar_phonon_meV": 16}, "structure": {"cell": {"a": 6.705}, "sites": [["La", "4a", 0, 0, 0], ["Ni", "4c", 0.25, 0.25, 0.25], ["Bi", "4b", 0.5, 0.5, 0.5]], "relaxed_in": "r²SCAN", "starting_structure": "a calculated one from the Open Quantum Materials Database"}, "ground_state": {"method": "r²SCAN", "program": "dft", "energy_above_hull_meV_per_atom": 115, "magnetic_order": "none"}, "notes_on_the_results": {"notes": ["ε∞ is 20.72 and ε₀ is 24.1, and 1/ε∞ − 1/ε₀, as a mean over directions, is 0.00673. The longitudinal polar modes that screen most lie between 14 and 18 meV.", "Electrons, at a point near k = (0.73, 0, 0): the conductivity mass is 0.53, and α uses ⟨√m⟩² = 0.62. Summed over the polar modes, α is 0.15, and with a mean phonon of 16 meV the length √(ħ/2mω) is 19.5 Å. The polaron is bound by 2.5 meV, and its mass is 0.55. With the band's anisotropy, the coupling is taken to add to the polaron's mass as α = 0.19 would in a round band. By direction and band, the masses run from about 0.36 to 2.6 or more, so one mass stands for them only roughly. At 0.26 Å⁻¹ from this edge the band is still within 0.02 eV of it, where even the heaviest fitted mass would put it 0.09 eV away. So the band is flatter along that way than the model takes it to be, or has another valley there, and these carriers' values are rough.", "Holes, at Γ: the conductivity mass is 0.34, and α uses ⟨√m⟩² = 0.31, over 3 bands. Summed over the polar modes, α is 0.11, and with a mean phonon of 16 meV the length √(ħ/2mω) is 27.3 Å. The polaron is bound by 1.8 meV, and its mass is 0.35. By direction and band, the masses run from about 0.072 to 1.1 or more, so one mass stands for them only roughly.", "With so narrow a calculated gap, ε∞ and a light band's mass can be far off, and the polarons' values with them.", "The remaining notes are on the crystal's structure and ground state.", "Learned potentials relaxed some other structures of this formula and put them higher, and DFT didn't calculate them, so one may still be lower."]}, "run_times": {"this_property": ["r²SCAN DFPT Γ-point phonons, permittivity and Born charges with their ground state (3 atoms, 7×7×7 k-mesh, further k-points of its own for the field's response): 52 s on 4 vCPUs (Intel Xeon).", "r²SCAN single point with band energies, 3 runs (3 atoms, 7×7×7 k-mesh): from 5 s (bands at 1 k-point) to 8 s (bands at 49 k-points) on 4 vCPUs (Intel Xeon), summing to 21 s.", "Together these used 4.9 vCPU-minutes."]}}